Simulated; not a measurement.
{"material": "TiAl on N-terminated diamond(110)", "family": "contacts to diamond", "design": {"semiconductor": "diamond", "face": "(110)", "contact": "TiAl", "termination": "N"}, "name": "TiAl on N-terminated diamond(110)", "semiconductor": "diamond", "semiconductor_face": "(110)", "contact": "TiAl", "contact_structure": "L1₀", "contact_space_group": "P4/mmm", "spin": "none, so any magnetic order is left out", "terminating_element": "N", "segregated_element": null, "method": "Periodic cells of alternating semiconductor and contact, each with two interfaces and its own orientation of the contact, which takes the strain. The learned potential PET-MAD chose each cell's endings and arrangement. Our DFT code then relaxed all but the semiconductor's middle in r²SCAN (PAW, 480 eV). A barrier joins r²SCAN's Fermi level to the bulk's HSE06 band edges through the electrostatic potential in that middle, with spin–orbit coupling in the valence edge. It and the interface energy are means of the cell's two interfaces. The interface energy is against the bulk semiconductor and the strained contact, whose strain energy is the learned potential's, at the chemical potentials given, which are in the middle of any range that is left free, and against the pure element for any added atoms. That with no reservoir has each cell at the potentials that favour it least, of those that the two crystals allow. A relaxation has settled once its forces are under 0.12 eV/Å and the next step promises under 0.03 eV, or once they are under 0.35 eV/Å and two steps have gained under 0.03 eV.", "check_against_measurements": {"summary": "This method failed its comparison with measurements on such contacts. Against published hole barriers of 38 contacts on bare or terminated diamond, it was 0.62 eV off (root mean square), and 0.31 eV too high on average. The difference between two contacts or terminations was 0.66 eV off, which ties with the 0.67 eV of predicting none. Compounds and interface energies are unchecked. That comparison came before terminated faces were made to keep their order, and a rerun of most of those cases was no better. The calculated gap is 5.30 eV, against a measured 5.47 (as quoted by Baumann and Nemanich, Journal of Applied Physics 83, 2072, 1998). So these values are this method's, and aren't known to be a real contact's.", "properties": {}}, "notes": ["with one cell, the barrier is that of the arrangement found, and another search could give a different one", "every interface is clean and at 0 K; the search lets the outer 3 to 4 Å of each crystal mix, which for a reactive metal can take up most or all of the contact, as that may be only 11 Å thick", "the search is short and can miss the lowest arrangement, and the barriers have no image lowering or band bending", "the k-mesh is shifted to leave out the zone's centre, so states at a band's very edge aren't sampled; a negative barrier means that the Fermi level lies in the band, and its size is rough", "VASP supplied the band edges' small steps from the k-mesh to the true extrema, and the spin–orbit shift", "each face has one terminating atom for each of its outer atoms, and the search favoured arrangements that keep that layer on it under the contact"], "electron_barrier_eV": 2.82, "hole_barrier_eV": 2.48, "hse06_band_gap_eV": 5.3, "interface_energy_J_per_m2": 3.56, "interface_energy_with_no_reservoir_J_per_m2": 4.05, "values_are": "means over the cells", "cells_without_a_result": 0, "barrier_standard_error_eV": 0.17, "barrier_standard_error_is": "from the 0.17 eV by which such a contact's cells usually scatter", "chemical_potentials_against_the_elements_eV": {"C": 0.0, "Ti": -0.45, "Al": -0.45}, "cells": [{"contact_face": "(001)", "contact_strains_percent": [0.1, -5.6], "area_angstrom2": 44.8, "formula": "C120Al18N20Ti24", "electron_barrier_eV": 2.82, "hole_barrier_eV": 2.48, "interface_energy_J_per_m2": 3.56, "k_mesh": [4, 4, 1], "largest_force_eV_per_angstrom": 0.267, "relaxation_settled": true, "thickest_mixed_layer_angstrom": 0.0, "contact_atoms": 42, "contact_atoms_over_3.6_angstrom_from_the_semiconductors": 30, "structure_from_the_learned_potential": {"lattice_angstrom": [[-5.035, 3.561, 0.0], [-2.518, -7.121, 0.0], [-3.096, -0.997, 32.077]], "species": ["Al", "Al", "Al", "Al", "Al", "Al", "Ti", "Ti", "Ti", "Ti", "Ti", "Ti", "N", "N", "N", "N", "N", "N", "N", "N", "N", "N", "C", "C", "C", "C", "C", "C", "C", "C", "C", "C", "C", "C", "C", "C", "C", "C", "C", "C", "C", "C", "C", "C", "C", "C", "C", "C", "C", "C", "C", "C", "C", "C", "C", "C", "C", "C", "C", "C", "C", "C", "C", "C", "C", "C", "C", "C", "C", "C", "C", "C", "C", "C", "C", "C", "C", "C", "C", "C", "C", "C", "C", "C", "C", "C", "C", "C", "C", "C", "C", "C", "C", "C", "C", "C", "C", "C", "C", "C", "C", "C", "C", "C", "C", "C", "C", "C", "C", "C", "C", "C", "C", "C", "C", "C", "C", "C", "C", "C", "C", "C", "C", "C", "C", "C", "C", "C", "C", "C", "C", "C", "C", "C", "C", "C", "C", "C", "C", "C", "C", "C", "N", "N", "N", "N", "N", "N", "N", "N", "N", "N", "Ti", "Ti", "Ti", "Ti", "Ti", "Ti", "Al", "Al", "Al", "Al", "Al", "Al", "Ti", "Ti", "Ti", "Ti", "Ti", "Ti", "Al", "Al", "Al", "Al", "Al", "Al", "Ti", "Ti", "Ti", "Ti", "Ti", "Ti"], "cartesian_positions_angstrom": [[-5.071, -0.957, -11.912], [-1.375, -2.145, -11.906], [-2.613, 0.256, -11.863], [-2.538, -5.644, -11.815], [-3.806, 2.665, -11.816], [-3.8, -3.33, -11.776], [-0.702, -0.31, -9.897], [-4.702, 0.865, -9.808], [-5.472, -2.646, -9.694], [-4.667, -5.271, -9.665], [-3.118, -1.392, -9.666], [-1.853, -3.966, -9.631], [-5.049, -0.832, -8.706], [-1.254, -1.924, -8.709], [-4.76, -3.797, -8.167], [-3.586, 1.086, -8.171], [-2.857, -0.071, -8.144], [-6.6, -2.429, -8.135], [-2.536, -6.953, -8.038], [-3.658, -6.115, -8.04], [-3.646, -2.846, -8.041], [-2.56, -3.694, -7.919], [-1.27, -1.646, -7.137], [-5.045, -1.03, -7.103], [-2.581, -0.864, -6.923], [-3.739, 1.837, -6.95], [-5.031, 2.739, -6.923], [-4.991, -4.439, -6.885], [-6.341, -1.781, -6.892], [-3.781, -1.866, -6.877], [-3.776, -5.361, -6.803], [-2.543, -4.458, -6.768], [-5.038, 0.018, -5.8], [-1.259, -2.663, -5.779], [-3.785, 0.902, -5.701], [-2.541, 0.002, -5.66], [0.005, -0.006, -5.633], [-5.036, -3.556, -5.64], [-6.298, -2.675, -5.648], [-3.788, -2.676, -5.61], [-1.266, 0.864, -5.613], [-2.521, -3.54, -5.609], [-1.256, -1.781, -4.444], [-5.043, -0.878, -4.448], [-3.793, 1.77, -4.409], [-2.529, -0.892, -4.412], [-5.041, 2.663, -4.404], [-6.292, -1.773, -4.4], [-5.046, -4.462, -4.396], [-3.788, -1.768, -4.395], [-3.78, -5.342, -4.378], [-2.51, -4.441, -4.374], [-2.518, 0.0, -3.147], [-3.777, -2.67, -3.147], [-5.036, -3.561, -3.147], [-3.777, 0.89, -3.147], [0.0, 0.0, -3.147], [-1.259, -2.67, -3.147], [-2.518, -3.561, -3.147], [-1.259, 0.89, -3.147], [-5.036, 0.0, -3.147], [-6.294, -2.67, -3.147], [-3.777, -5.341, -1.888], [-2.518, -0.89, -1.888], [-3.777, -1.78, -1.888], [-5.036, -4.451, -1.888], [-6.294, -1.78, -1.888], [-5.036, 2.67, -1.888], [-1.259, -1.78, -1.888], [-2.518, -4.451, -1.888], [-3.777, 1.78, -1.888], [-5.036, -0.89, -1.888], [-2.518, -3.561, -0.629], [-1.259, 0.89, -0.629], [-2.518, 0.0, -0.629], [-3.777, -2.67, -0.629], [-5.036, 0.0, -0.629], [-6.294, -2.67, -0.629], [0.0, 0.0, -0.629], [-1.259, -2.67, -0.629], [-5.036, -3.561, -0.629], [-3.777, 0.89, -0.629], [-1.259, -1.78, 0.629], [-2.518, -4.451, 0.629], [-3.777, -5.341, 0.629], [-2.518, -0.89, 0.629], [-3.777, 1.78, 0.629], [-5.036, -0.89, 0.629], [-6.294, -1.78, 0.629], [-5.036, 2.67, 0.629], [-3.777, -1.78, 0.629], [-5.036, -4.451, 0.629], [0.0, 0.0, 1.888], [-1.259, -2.67, 1.888], [-2.518, -3.561, 1.888], [-1.259, 0.89, 1.888], [-5.036, -3.561, 1.888], [-3.777, 0.89, 1.888], [-5.036, 0.0, 1.888], [-6.294, -2.67, 1.888], [-2.518, 0.0, 1.888], [-3.777, -2.67, 1.888], [-6.294, -1.78, 3.147], [-5.036, 2.67, 3.147], [-1.259, -1.78, 3.147], [-2.518, -4.451, 3.147], [-3.777, -1.78, 3.147], [-5.036, -4.451, 3.147], [-3.777, 1.78, 3.147], [-5.036, -0.89, 3.147], [-3.777, -5.341, 3.147], [-2.518, -0.89, 3.147], [-2.522, -3.553, 4.382], [-6.289, -2.681, 4.38], [-0.003, -0.007, 4.404], [-2.522, 0.006, 4.404], [-1.267, 0.885, 4.414], [-5.029, 0.014, 4.405], [-1.261, -2.66, 4.409], [-3.774, 0.893, 4.408], [-5.028, -3.56, 4.417], [-3.773, -2.663, 4.423], [-6.284, -1.755, 5.585], [-2.522, -4.469, 5.59], [-3.772, -5.351, 5.671], [-5.033, -0.864, 5.668], [-5.016, 2.657, 5.682], [-2.514, -0.859, 5.682], [-1.279, -1.758, 5.682], [-3.778, 1.762, 5.685], [-3.757, -1.738, 5.714], [-5.05, -4.481, 5.711], [-2.55, -3.631, 6.794], [-6.262, -2.588, 6.797], [-7.474, -3.546, 6.898], [-1.34, -2.672, 6.902], [-3.755, -2.745, 6.904], [-5.056, -3.475, 6.906], [-3.721, -6.261, 6.935], [-5.093, 0.043, 6.935], [-2.485, -0.001, 6.981], [-3.812, 0.903, 6.98], [-2.516, -4.552, 8.002], [-6.297, -1.664, 8.005], [-3.543, -5.559, 8.199], [-2.419, -0.82, 8.197], [-5.273, -0.655, 8.196], [-3.882, 1.72, 8.198], [-4.674, 2.931, 8.217], [-1.627, -2.03, 8.22], [-3.891, -2.659, 8.407], [-4.933, -3.566, 8.41], [-3.831, -1.134, 9.697], [-4.991, -5.088, 9.698], [-1.198, -0.227, 9.7], [-5.096, 1.124, 9.707], [-2.472, -3.438, 9.737], [-6.352, -2.785, 9.736], [-4.41, -3.115, 11.751], [-5.688, -0.74, 11.762], [-3.133, -5.489, 11.766], [-3.149, 0.45, 11.829], [-1.89, -1.879, 11.844], [-4.404, 2.779, 11.849], [-5.029, -4.895, 13.905], [-1.262, -0.148, 13.933], [-5.04, 1.034, 13.927], [-3.788, -1.337, 13.889], [-2.524, -3.707, 13.872], [-6.294, -2.519, 13.882], [-4.404, -3.107, 16.011], [-3.145, -5.479, 16.006], [-4.406, 2.82, 16.008], [-3.155, 0.437, 16.015], [-1.901, -1.937, 16.016], [-5.668, -0.743, 16.013], [-5.052, -4.909, 18.102], [-1.251, -0.154, 18.104], [-5.042, 1.042, 18.123], [-3.773, -1.32, 18.16], [-2.524, -3.708, 18.126], [-6.296, -2.529, 18.095]]}, "structure_relaxed_in_r2scan": {"lattice_angstrom": [[-5.035, 3.561, 0.0], [-2.518, -7.121, 0.0], [-3.056, -1.0, 32.017]], "species": ["Al", "Al", "Al", "Al", "Al", "Al", "Ti", "Ti", "Ti", "Ti", "Ti", "Ti", "N", "N", "N", "N", "N", "N", "N", "N", "N", "N", "C", "C", "C", "C", "C", "C", "C", "C", "C", "C", "C", "C", "C", "C", "C", "C", "C", "C", "C", "C", "C", "C", "C", "C", "C", "C", "C", "C", "C", "C", "C", "C", "C", "C", "C", "C", "C", "C", "C", "C", "C", "C", "C", "C", "C", "C", "C", "C", "C", "C", "C", "C", "C", "C", "C", "C", "C", "C", "C", "C", "C", "C", "C", "C", "C", "C", "C", "C", "C", "C", "C", "C", "C", "C", "C", "C", "C", "C", "C", "C", "C", "C", "C", "C", "C", "C", "C", "C", "C", "C", "C", "C", "C", "C", "C", "C", "C", "C", "C", "C", "C", "C", "C", "C", "C", "C", "C", "C", "C", "C", "C", "C", "C", "C", "C", "C", "C", "C", "C", "C", "N", "N", "N", "N", "N", "N", "N", "N", "N", "N", "Ti", "Ti", "Ti", "Ti", "Ti", "Ti", "Al", "Al", "Al", "Al", "Al", "Al", "Ti", "Ti", "Ti", "Ti", "Ti", "Ti", "Al", "Al", "Al", "Al", "Al", "Al", "Ti", "Ti", "Ti", "Ti", "Ti", "Ti"], "cartesian_positions_angstrom": [[-5.118, -0.938, -11.928], [-1.392, -2.121, -11.919], [-2.639, 0.256, -11.861], [-2.58, -5.652, -11.84], [-3.844, 2.647, -11.844], [-3.852, -3.312, -11.808], [-0.665, -0.309, -9.909], [-4.756, 0.822, -9.822], [-5.558, -2.591, -9.714], [-4.71, -5.309, -9.652], [-3.114, -1.39, -9.677], [-1.926, -3.904, -9.69], [-5.071, -0.852, -8.68], [-1.231, -1.924, -8.685], [-4.725, -3.793, -8.183], [-3.587, 1.074, -8.178], [-2.907, -0.136, -8.158], [-6.576, -2.476, -8.093], [-2.533, -6.954, -8.023], [-3.654, -6.093, -8.032], [-3.613, -2.863, -8.032], [-2.513, -3.676, -7.9], [-1.26, -1.649, -7.151], [-5.045, -1.044, -7.11], [-2.582, -0.865, -6.943], [-3.724, 1.834, -6.955], [-5.023, 2.737, -6.924], [-4.973, -4.437, -6.89], [-6.334, -1.798, -6.871], [-3.775, -1.88, -6.889], [-3.747, -5.362, -6.809], [-2.519, -4.455, -6.766], [-5.039, 0.015, -5.796], [-1.257, -2.66, -5.775], [-3.781, 0.902, -5.704], [-2.531, 0.002, -5.671], [0.005, -0.008, -5.629], [-5.019, -3.557, -5.638], [-6.287, -2.686, -5.636], [-3.771, -2.676, -5.616], [-1.259, 0.868, -5.616], [-2.506, -3.547, -5.607], [-1.252, -1.778, -4.447], [-5.033, -0.884, -4.443], [-3.784, 1.772, -4.412], [-2.526, -0.891, -4.417], [-5.034, 2.662, -4.401], [-6.288, -1.775, -4.4], [-5.037, -4.462, -4.397], [-3.779, -1.775, -4.399], [-3.774, -5.343, -4.383], [-2.505, -4.442, -4.377], [-2.518, 0.0, -3.147], [-3.777, -2.67, -3.147], [-5.036, -3.561, -3.147], [-3.777, 0.89, -3.147], [0.0, 0.0, -3.147], [-1.259, -2.67, -3.147], [-2.518, -3.561, -3.147], [-1.259, 0.89, -3.147], [-5.036, 0.0, -3.147], [-6.294, -2.67, -3.147], [-3.777, -5.341, -1.888], [-2.518, -0.89, -1.888], [-3.777, -1.78, -1.888], [-5.036, -4.451, -1.888], [-6.294, -1.78, -1.888], [-5.036, 2.67, -1.888], [-1.259, -1.78, -1.888], [-2.518, -4.451, -1.888], [-3.777, 1.78, -1.888], [-5.036, -0.89, -1.888], [-2.518, -3.561, -0.629], [-1.259, 0.89, -0.629], [-2.518, 0.0, -0.629], [-3.777, -2.67, -0.629], [-5.036, 0.0, -0.629], [-6.294, -2.67, -0.629], [0.0, 0.0, -0.629], [-1.259, -2.67, -0.629], [-5.036, -3.561, -0.629], [-3.777, 0.89, -0.629], [-1.259, -1.78, 0.629], [-2.518, -4.451, 0.629], [-3.777, -5.341, 0.629], [-2.518, -0.89, 0.629], [-3.777, 1.78, 0.629], [-5.036, -0.89, 0.629], [-6.294, -1.78, 0.629], [-5.036, 2.67, 0.629], [-3.777, -1.78, 0.629], [-5.036, -4.451, 0.629], [0.0, 0.0, 1.888], [-1.259, -2.67, 1.888], [-2.518, -3.561, 1.888], [-1.259, 0.89, 1.888], [-5.036, -3.561, 1.888], [-3.777, 0.89, 1.888], [-5.036, 0.0, 1.888], [-6.294, -2.67, 1.888], [-2.518, 0.0, 1.888], [-3.777, -2.67, 1.888], [-6.294, -1.78, 3.147], [-5.036, 2.67, 3.147], [-1.259, -1.78, 3.147], [-2.518, -4.451, 3.147], [-3.777, -1.78, 3.147], [-5.036, -4.451, 3.147], [-3.777, 1.78, 3.147], [-5.036, -0.89, 3.147], [-3.777, -5.341, 3.147], [-2.518, -0.89, 3.147], [-2.525, -3.556, 4.382], [-6.288, -2.676, 4.382], [0.003, -0.009, 4.409], [-2.52, 0.002, 4.411], [-1.264, 0.881, 4.41], [-5.031, 0.01, 4.407], [-1.264, -2.661, 4.408], [-3.775, 0.89, 4.412], [-5.035, -3.566, 4.422], [-3.777, -2.664, 4.423], [-6.284, -1.757, 5.582], [-2.522, -4.474, 5.582], [-3.772, -5.358, 5.664], [-5.032, -0.87, 5.664], [-5.014, 2.653, 5.683], [-2.518, -0.869, 5.688], [-1.277, -1.763, 5.683], [-3.773, 1.759, 5.69], [-3.76, -1.751, 5.716], [-5.046, -4.481, 5.717], [-2.545, -3.641, 6.791], [-6.262, -2.588, 6.794], [-7.469, -3.547, 6.905], [-1.34, -2.682, 6.906], [-3.75, -2.753, 6.918], [-5.056, -3.477, 6.918], [-3.715, -6.261, 6.925], [-5.094, 0.034, 6.926], [-2.477, -0.002, 6.981], [-3.81, 0.893, 6.982], [-2.52, -4.563, 7.983], [-6.291, -1.665, 7.985], [-3.551, -5.541, 8.168], [-2.404, -0.816, 8.195], [-5.262, -0.686, 8.169], [-3.888, 1.708, 8.195], [-4.695, 2.96, 8.228], [-1.596, -2.067, 8.228], [-3.862, -2.684, 8.427], [-4.95, -3.547, 8.428], [-3.858, -1.131, 9.691], [-4.954, -5.097, 9.694], [-1.245, -0.254, 9.748], [-5.048, 1.153, 9.747], [-2.427, -3.429, 9.715], [-6.382, -2.799, 9.715], [-4.405, -3.113, 11.748], [-5.685, -0.737, 11.777], [-3.126, -5.488, 11.777], [-3.146, 0.448, 11.849], [-1.906, -1.893, 11.857], [-4.387, 2.788, 11.86], [-5.024, -4.882, 13.872], [-1.268, -0.148, 13.888], [-5.022, 1.04, 13.893], [-3.786, -1.344, 13.875], [-2.508, -3.706, 13.845], [-6.305, -2.517, 13.846], [-4.406, -3.11, 15.976], [-3.145, -5.478, 15.974], [-4.399, 2.828, 15.975], [-3.145, 0.444, 15.976], [-1.894, -1.934, 15.977], [-5.667, -0.744, 15.973], [-5.063, -4.901, 18.082], [-1.24, -0.149, 18.077], [-5.044, 1.038, 18.08], [-3.764, -1.318, 18.106], [-2.521, -3.709, 18.083], [-6.285, -2.511, 18.061]]}}], "notes_on_the_results": {"notes": ["the search could add or remove atoms at the chemical potentials given, as if from a reservoir, and the interface energy includes what that gained; had the two crystals been their only source, with pure elements left over, the same cells would give 4.05 J/m², or less if those elements reacted in turn"]}, "run_times": ["structure search with the learned potential PET-MAD, 3 runs (155 to 182 atoms): 1,003 to 1,431 s each on 16 vCPUs (AMD EPYC).", "r²SCAN relaxation in our DFT code (182 atoms): 565 s on 16 vCPUs (AMD EPYC).", "r²SCAN single point in our DFT code (182 atoms): 397 s on 16 vCPUs (AMD EPYC)."]}